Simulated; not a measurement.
{"formula": "Tl4SeS2", "space_group": "Cmcm", "property": "Bader charges", "method": {"name": "r²SCAN+rVV10, with Bader's analysis of the density", "program": "our DFT code", "known_error": "In our tests on over 100 crystals, our DFT code's and VASP's mean charges of an element differed by 0.01 e in the median, and by about 0.3 e at most, in perchlorates, where our DFT code's match a calculation with all the electrons."}, "notes": ["Sites are numbered by element in the order of the structure's list, and are given only where an element's atoms differ by 0.05 e or more.", "A Bader charge is not an oxidation state: in a salt it's usually smaller, and in an alloy it also counts how the atoms share the space.", "Our own script averages the atoms' charges, and gives any maximum of the density on a bond between two like atoms of a non-metal or metalloid to those atoms.", "Electrons between the atoms, as in an electride, count as an atom's unless the density has a maximum there.", "The values leave out spin–orbit coupling."], "caution": "The crystal's structure or ground state is in some doubt; see the notes after the results.", "values": {"mean_charges_e": {"Tl": 0.62, "Se": -0.69, "S": -0.89}, "charges_of_unlike_sites_e": {"Tl1": 0.58, "Tl2": 0.78, "Tl3": 0.56}, "mean_basin_volumes_Å3": {"Tl": 29.0, "Se": 32.0, "S": 28.6}}, "structure": {"cell": {"a": 4.288, "b": 14.472, "c": 13.226}, "sites": [["Tl", "4a", 0, 0, 0], ["Tl", "4c", 0, 0.4455, 0.25], ["Tl", "8f", 0, 0.2839, 0.6231], ["Se", "4c", 0, 0.0602, 0.25], ["S", "8f", 0, 0.3533, 0.0848]], "relaxed_in": "r²SCAN+rVV10", "starting_structure": "a calculated one from the Alexandria database"}, "ground_state": {"method": "r²SCAN+rVV10", "program": "our DFT code", "energy_above_hull_meV_per_atom": 19, "magnetic_order": "none"}, "notes_on_the_results": {"notes": ["The remaining notes are on the crystal's structure and ground state.", "The ground state's bands, in r²SCAN+rVV10, touch or overlap only slightly, and that functional can close a real gap."]}, "run_times": {"this_property": ["Our DFT code, r²SCAN+rVV10 single point with Bader charges (14 atoms, 240 k-points): 20 s on 16 vCPUs (Intel Xeon)."]}}